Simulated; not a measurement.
{"material": "amorphous Al₀.₆B₀.₄O₁.₀₉N₀.₂₇ on 4H-SiC", "family": "amorphous insulators on GaN and silicon carbide", "design": {"channel": "4H-SiC", "host": "Al", "guest": "B", "share": 0.4, "nitrogen": 0.2}, "what": "band alignment of amorphous Al₀.₆B₀.₄O₁.₀₉N₀.₂₇ on 4H-SiC(0001)", "method": "The line-up is the mean of 10 stacks in r²SCAN, and the insulator's edges are the median of 6 vibrating cells in dielectric-dependent PBE0. All were quenched with the learned potential PET-MAD. The channel's edges are HSE06's, with spin–orbit coupling. The code is our DFT code, but for the channel's lattice and spin–orbit shift and the permittivity, which are VASP's. The interfaces are abrupt, with no interlayer. A stack has a gap if r²SCAN gives it over 0.3 eV at its one k-point. The others are averaged in, and the barriers are unsound if they are the majority. The optical permittivity is from r²SCAN in VASP.", "check_against_measurements": {"summary": "Barriers for holes were compared with 18 photoemission values from three groups, mostly of simple oxides on GaN. A change of insulator within one group's values was 0.63 eV off, against 1.03 eV for predicting no change, but among the metal oxides alone it was hardly better than predicting no change. Barriers for electrons failed the same check (1.6 eV off, no better than no change), and oxynitrides, the interface's own dipole and the other properties are unchecked.", "properties": {"barrier for holes": {"bar": "missed, with an error in a change of 0.63 eV, where 0.5 was allowed and predicting no change gives 1.03", "least_change_taken_as_resolved": "0.65 eV"}}, "failed": {"barrier for electrons": "an error in a change of 1.63 eV, against a bar of 0.50 and 1.60 for predicting no change"}}, "known_limit": "Against 12 measured cases on GaN and SiC, ten of this method's conduction edges were within about 0.8 eV, as often high as low. MgO's was about 3 eV too low, and that of an oxide of Al and Ti 1.5 eV too high. So a change in the barrier for electrons between insulators was no better than predicting none.", "caveats": ["By our own rule, a cell is partly crystallised if its cations' strongest Bragg peak is over half a perfect crystal's. Glassy ones have 0.15 to 0.4 of it, and some lie between.", "The hybrid's gaps of these glasses can miss those of real films by about 2 eV either way. Silica's is 9.9 eV against a measured 8.9 (Afanas'ev and Stesmans, 2000), and MgO's barriers on GaN are 2.3 eV for holes and 0.1 for electrons, against a measured 1.2 and 2.8 (Supardan and colleagues, 2019)."], "against_photoemission": "This very pair wasn't compared. In the check's Al₂O₃ on 4H-SiC, the insulator's conduction edge over the channel's valence edge is 0.82 eV below one group's measured value, and the barrier for holes is 0.71 eV above one group's measured value. Nitrogen moves the valence edge, and this design may miss by another amount.", "percent_of_stacks_with_a_gap": 100.0, "channel_gap_ev": 3.137, "values": {"electron_barrier_ev": 1.659, "hole_barrier_ev": 2.223, "insulator_gap_ev": 7.019, "density_g_cm3": 2.444, "optical_permittivity": 2.63}, "standard_errors_of_sampling": {"electron_barrier_ev": 0.123, "hole_barrier_ev": 0.148, "insulator_gap_ev": 0.123, "density_g_cm3": 0.033, "optical_permittivity": 0.028}, "partly_crystallised_but_counted_with_the_rest": {"stacks": "0 of 10", "cells_of_the_glass": "0 of 6"}, "definitions": "The barrier for holes is the channel's valence edge less the insulator's, and that for electrons is the insulator's conduction edge less the channel's. By our own rule, the glass's valence edge passes over one filled level for every 20 anions, which in oxides usually puts it 0.2 to 0.7 eV under the highest, and with nitrogen can put it further. Its conduction edge passes over up to as many empty levels that are spread over fewer than ten atoms.", "run_times": ["r²SCAN and HSE06 on the channel's crystal in our DFT code (8 atoms): 8 s on 16 vCPUs (Intel Xeon).", "melt, quench and vibrations of the glass with PET-MAD, 6 runs (130 atoms): 1,960 to 3,435 s each on 4 vCPUs (AMD EPYC).", "r²SCAN relaxation of the glass in our DFT code, 6 runs (130 atoms): 309 to 910 s each on 16 vCPUs (Intel Xeon).", "levels of the glass in our DFT code, once with HSE06 and twice with dielectric-dependent PBE0, 6 runs (130 atoms): 255 to 357 s each on 16 vCPUs (Intel Xeon).", "melt and quench of the insulator on the channel with PET-MAD, 10 runs (302 atoms): 657 to 2,088 s each on 16 vCPUs (AMD EPYC, Intel Xeon).", "r²SCAN relaxation of the stack in our DFT code, 10 runs (398 atoms): 173 to 529 s each on 16 vCPUs (Intel Xeon)."]}